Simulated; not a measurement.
{"formula": "Eu3Rh4Al12", "space_group": "P6_3/mmc", "property": "Bader charges", "method": {"name": "r²SCAN, with Bader's analysis of the density", "program": "our DFT code", "known_error": "In our tests on over 100 crystals, our DFT code's and VASP's mean charges of an element differed by 0.01 e in the median, and by about 0.3 e at most, in perchlorates, where our DFT code's match a calculation with all the electrons."}, "notes": ["Sites are numbered by element in the order of the structure's list, and are given only where an element's atoms differ by 0.05 e or more.", "A Bader charge is not an oxidation state: in a salt it's usually smaller, and in an alloy it also counts how the atoms share the space.", "Our own script averages the atoms' charges, and gives any maximum of the density on a bond between two like atoms of a non-metal or metalloid to those atoms.", "Electrons between the atoms, as in an electride, count as an atom's unless the density has a maximum there.", "The remaining notes are on the crystal's structure and ground state.", "r²SCAN puts Eu's filled 4f levels too high, which narrows the gap of a compound of divalent Eu or closes it, and its volume can be 5% too small.", "r²SCAN can choose the wrong magnetic order in a metal."], "caution": "The crystal's structure or ground state is in some doubt; see the notes after the results.", "structure": {"cell": {"a": 8.845, "c": 9.612}, "sites": [["Eu", "6h", 0.1935, 0.387, 0.25], ["Rh", "2a", 0, 0, 0], ["Rh", "6g", 0.5, 0, 0], ["Al", "2b", 0, 0, 0.25], ["Al", "4f", "1/3", "2/3", 0.0047], ["Al", "6h", 0.5628, 0.1256, 0.25], ["Al", "12k", 0.1626, 0.3252, 0.5774]], "relaxed_in": "r²SCAN", "starting_structure": "a measured one from the Crystallography Open Database"}, "values": {"mean_charges_e": {"Eu": 1.11, "Rh": -3.91, "Al": 1.03}, "charges_of_unlike_sites_e": {"Rh1": -4.22, "Rh2": -3.8, "Al1": 1.06, "Al2": 1.23, "Al3": 0.67, "Al4": 1.13}, "mean_basin_volumes_Å3": {"Eu": 18.9, "Rh": 33.1, "Al": 11.4}}, "ground_state": {"method": "r²SCAN", "program": "our DFT code", "energy_above_hull_meV_per_atom": 0, "magnetic_order": "ferromagnetic", "kind_of_order_is_decided_in_this_method": false}, "notes_on_the_results": {"notes": ["The remaining notes are on the crystal's structure and ground state.", "The magnetic order is undecided, since the lowest states are too close to rank with confidence."]}, "run_times": {"this_property": ["Our DFT code, r²SCAN single point with Bader charges (38 atoms, 180 k-points, spin-polarised): 2.4 min on 16 vCPUs (AMD EPYC)."]}}